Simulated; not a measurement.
{"formula": "CaMn4O8", "space_group": "R-3m", "property": "magnetocrystalline anisotropy and orbital moments", "method": {"name": "r²SCAN with spin–orbit coupling, by second variation with a local stand-in for r²SCAN's exchange–correlation kernel in the spins' response", "program": "dft", "known_error": "On 20 ferromagnetic metals in our tests, given their measured structures and orders, it had the measured easy direction for 15 and the anisotropy constant within a factor of two for 10, but another order can reverse its sign."}, "notes": ["These values belong to the calculated collinear order, which may well not be the real one, and another order would have others.", "The finest k-mesh has 1,960 points, with 99 empty bands and a smearing of 0.1 eV.", "The remaining notes are on the crystal's structure and ground state.", "r²SCAN+U can choose the wrong magnetic order, or give one to a crystal that really has none."], "caution": "The crystal's structure or ground state is in some doubt; see the notes after the results.", "structure": {"cell": {"a": 5.855, "c": 16.826}, "sites": [["Ca", "3a", 0, 0, 0], ["Mn", "3b", 0, 0, 0.5], ["Mn", "9d", 0.5, 0, 0.5], ["O", "6c", 0, 0, 0.2247], ["O", "18h", 0.1518, 0.8482, 0.1064]], "relaxed_in": "r²SCAN+U (U = 1.7 eV on Mn)", "starting_structure": "a calculated one from the Alexandria database"}, "values": {"anisotropy_constant_MJ_per_m3": null}, "ground_state": {"method": "r²SCAN+U", "program": "dft", "energy_above_hull_meV_per_atom": 77, "magnetic_order": "ferrimagnetic", "kind_of_order_is_decided_in_this_method": false}, "notes_on_the_results": {"notes": ["None of the figures below is given as a value, since it is an oxide or a halide that comes out as a metal, which is often false and then spoils the anisotropy.", "Spin–orbit coupling is added to the collinear state by second variation. In r²SCAN the spin moments within atomic spheres are Mn1 −3.94, Mn2 2.47 μB. This calculation leaves out the U, so its moments and gap differ from the ground state's. The net spin moment gives μ₀M = 0.28 T.", "The easy axis comes out as c. Spins at right angles to it, along a, cost 0.059 meV per magnetic atom more, so K = 0.226 MJ/m³, to within about 0.006 from the k-points and their smearing.", "Orbital moments within atomic spheres, in second variation, with the spins along c and then along a, and positive where parallel to the atom's spin: Mn1 −0.005 and −0.009; Mn2 −0.014 and −0.010; O1 −0.002 and −0.002 μB.", "In the calculated order, spins are opposed in all of the Mn1–Mn2 pairs at 2.93 Å and in none of the Mn2–Mn2 pairs at 2.93 Å. An element's sites are numbered as they come in the structure. The real crystal's pattern can be another.", "The remaining notes are on the crystal's structure and ground state.", "Another structure of this formula, one from the Materials Project in space group P-1, lies 33 meV per atom below the crystal.", "The magnetic order is undecided, since the lowest states are too close to rank with confidence.", "The crystal comes out as a metal with its U, which suits insulators: a U favours moments, and an order of charges or orbitals that would open a gap can be missed."]}, "run_times": {"this_property": ["r²SCAN single point with force-theorem magnetic anisotropy, 2 runs (13 atoms, 245 k-points, spin-polarised): 26 s and 56 s (1,960-point k-mesh for the non-self-consistent bands) on 16 vCPUs (AMD EPYC).", "pymatgen, Ewald sums of magnetic dipoles: 1 s on 4 vCPUs (AMD EPYC).", "Together these used 22 vCPU-minutes."]}}